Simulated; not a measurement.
{"formula": "CuAg3Au2", "space_group": "P-1", "property": "Bader charges", "method": {"name": "r²SCAN, with Bader's analysis of the density", "program": "our DFT code", "known_error": "In our tests on over 100 crystals, our DFT code's and VASP's mean charges of an element differed by 0.01 e in the median, and by about 0.3 e at most, in perchlorates, where our DFT code's match a calculation with all the electrons."}, "notes": ["Sites are numbered by element in the order of the structure's list, and are given only where an element's atoms differ by 0.05 e or more.", "A Bader charge is not an oxidation state: in a salt it's usually smaller, and in an alloy it also counts how the atoms share the space.", "Our own script averages the atoms' charges, and gives any maximum of the density on a bond between two like atoms of a non-metal or metalloid to those atoms.", "Electrons between the atoms, as in an electride, count as an atom's unless the density has a maximum there.", "The values leave out spin–orbit coupling."], "values": {"mean_charges_e": {"Cu": 0.27, "Ag": 0.1, "Au": -0.29}, "charges_of_unlike_sites_e": {"Ag1": 0.11, "Ag2": 0.07, "Ag3": 0.14}, "mean_basin_volumes_Å3": {"Cu": 12.5, "Ag": 16.1, "Au": 18.9}}, "structure": {"cell": {"a": 5.001, "b": 6.448, "c": 6.967, "alpha": 112.32, "beta": 91.98, "gamma": 105.85}, "sites": [["Cu", "2i", 0.1257, 0.1222, 0.3706], ["Ag", "2i", 0.0287, 0.3604, 0.7804], ["Ag", "2i", 0.2929, 0.6183, 0.542], ["Ag", "2i", 0.3763, 0.376, 0.1254], ["Au", "2i", 0.2026, 0.8741, 0.9593], ["Au", "2i", 0.4306, 0.1162, 0.6951]], "relaxed_in": "r²SCAN", "starting_structure": "a calculated one from the Alexandria database"}, "ground_state": {"method": "r²SCAN", "program": "our DFT code", "energy_above_hull_meV_per_atom": 52, "magnetic_order": "none"}, "run_times": {"this_property": ["Our DFT code, r²SCAN single point with Bader charges (12 atoms, 480 k-points): 20 s on 16 vCPUs (AMD EPYC)."]}}